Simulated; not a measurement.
{"formula": "Ca2FeVO6", "space_group": "P2_1/c", "property": "relaxed structure and formation energy", "method": {"name": "r²SCAN+U (U = 2.5 eV on Fe and 1 eV on V)", "program": "dft", "known_error": "On oxides and halides with a U in our tests, it missed measured formation enthalpies by 0.03 eV per atom and volumes by 1% on average. Its competing phases and elements may have used any of our builds. Put on one zero, their energies agreed within 0.13 meV per atom in nine of ten, but about one magnetic run in fifty ended in another state."}, "notes": ["A learned potential took the relaxation's first steps, and DFT finished it. No distortion of lower symmetry was looked for, except any that an order of spins or orbitals brings, so the crystal may be unstable against one.", "The hull is built from a list of measured and predicted phases of these elements, in the same method. Most of those were relaxed by a learned potential and then loosely by DFT, which in a few left the potential's cell as it was.", "The energies of the metals with a U, and of O₂, F₂ and Cl₂, each have a shift that is fitted to measured formation enthalpies.", "A label such as O1 counts that element's sites, in the structure's order.", "The formation energy is relative to fcc Ca, Fe's fitted energy, V's fitted energy and O₂'s fitted energy.", "Our list of phases has no other structure of this formula, so none was compared.", "Its gap is called direct or indirect in the zone of the magnetic cell, which is twice as large as the crystal's primitive cell and folds its bands.", "In our tests on oxides, the gap in r²SCAN with a U missed measured ones by 0.5 eV on average, and was about as often too wide as too narrow.", "r²SCAN+U can choose the wrong magnetic order, or give one to a crystal that really has none."], "values": {"formation_energy_eV_per_atom": -2.678, "energy_above_hull_meV_per_atom": 55, "band_gap_eV": 1.67, "gap_is_direct": false, "least_direct_gap_eV": 1.72, "density_g_per_cm3": 4.32, "volume_Å3_per_atom": 10.88, "magnetic_order": "antiferromagnetic", "kind_of_order_is_decided_in_this_method": true, "net_moment_μB_per_formula_unit": 0.0, "dimensions_of_bonding": 3, "is_polar": false, "nearest_neighbours_Å": {"V–O": 1.87, "Fe–O": 2.0, "Ca–O": 2.33}, "neighbours": {"Ca": "8 O at 2.33 to 2.64 Å [2 more O at 3.03 to 3.08 Å]", "Fe": "6 O (2 at 2.00 and 4 at 2.01 Å) [FeO₆ octahedron]", "V": "6 O (2 at 1.87 and 4 at 1.88 Å) [VO₆ octahedron]", "O1": "1 V at 1.88 Å, 1 Fe at 2.01 Å (V–O–Fe 155°) and 3 Ca (1 at 2.35, 1 at 2.56 and 1 at 2.63 Å)", "O2": "1 V at 1.88 Å, 1 Fe at 2.01 Å (V–O–Fe 154°) and 3 Ca (1 at 2.36, 1 at 2.56 and 1 at 2.64 Å)", "O3": "1 V at 1.87 Å, 1 Fe at 2.00 Å (V–O–Fe 155°) and 2 Ca at 2.33 and 2.41 Å"}, "shortest_distances_of_other_pairs_Å": {"Ca–Fe": 3.1, "Ca–V": 3.11, "Ca–Ca": 3.73, "Fe–V": 3.78}, "lowest_mixture_of_other_formulas": [{"formula": "Ca10V6O25", "space_group": "P-6", "share_of_atoms": 0.456, "formation_energy_eV_per_atom": -3.032, "structure_is_from": "the Materials Project"}, {"formula": "Ca6Fe7V3O24", "space_group": "I-43d", "share_of_atoms": 0.444, "formation_energy_eV_per_atom": -2.49, "structure_is_from": "the Materials Project"}, {"formula": "Ca2Fe2O5", "space_group": "Pnma", "share_of_atoms": 0.1, "formation_energy_eV_per_atom": -2.452, "structure_is_from": "the Materials Project"}], "energy_above_that_mixture_meV_per_atom": 55}, "structure": {"cell": {"a": 5.318, "b": 5.414, "c": 9.246, "beta": 125.19}, "sites": [["Ca", "4e", 0.2402, 0.0449, 0.7495], ["Fe", "2a", 0, 0, 0], ["V", "2d", 0.5, 0, 0.5], ["O", "4e", 0.1788, 0.201, 0.4611], ["O", "4e", 0.2599, 0.7178, 0.4592], ["O", "4e", 0.3346, 0.0181, 0.2586]], "relaxed_in": "r²SCAN+U (U = 2.5 eV on Fe and 1 eV on V)", "before_relaxation": {"source": "a guess, made by putting other elements into a known structure and scaling its cell", "space_group": "P2_1/c", "cell": {"a": 5.328, "b": 5.474, "c": 9.278, "beta": 124.85}, "sites": [["Ca", "4e", 0.2363, 0.0498, 0.7483], ["Fe", "2a", 0, 0, 0], ["V", "2d", 0.5, 0, 0.5], ["O", "4e", 0.1583, 0.2035, 0.4533], ["O", "4e", 0.2485, 0.7075, 0.4503], ["O", "4e", 0.3432, 0.0285, 0.2514]]}}, "notes_on_the_results": {"notes": ["Through its 8 O, Ca shares faces with 1 Fe and 1 V, edges with 4 Ca, 2 Fe and 2 V, and corners with 6 Ca, 1 Fe and 1 V. Through its 6 O, Fe shares faces with 2 Ca, edges with 4 Ca, and corners with 2 Ca and 6 V. Through its 6 O, V shares faces with 2 Ca, edges with 4 Ca, and corners with 2 Ca and 6 Fe.", "Occupations of the d shells' natural orbitals, out of 1 for each spin, with U = 2.5 eV on Fe and 1 eV on V: Fe, majority 1.00 × 3, 0.98 × 2 and minority 0.25 × 2, 0.12, 0.11, 0.10; V, 0.38 × 2, 0.28, 0.27, 0.26 in both spins."]}, "run_times": {"relaxation_and_ground_state": ["The learned potential PET-OMat, first guess at the structure, which DFT may not use (20 atoms): 11 s on 4 vCPUs (AMD EPYC).", "r²SCAN+U single point, 5 runs (20 atoms): from 12 s (48 k-points, light settings) to 19 s (48 k-points, spin-polarised) on 4 vCPUs (AMD EPYC), summing to 82 s.", "r²SCAN+U single point, 9 runs (spin-polarised): from 12 s (40 atoms, 24 k-points, light settings) to 40 s (40 atoms, 96 k-points) on 16 vCPUs (AMD EPYC), summing to 3.0 min.", "r²SCAN+U relaxation (20 atoms, 36 k-points, spin-polarised, 5 steps): 13 s on 16 vCPUs (AMD EPYC).", "r²SCAN+U single point with band energies, 2 runs (40 atoms, 96 k-points, spin-polarised): 65 s (bands at 36 k-points) and 97 s (bands at 73 k-points) on 16 vCPUs (AMD EPYC).", "Together these used 1.7 vCPU-hours."]}}